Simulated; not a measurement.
{"formula": "Ga2O3", "space_group": "C2/m", "property": "point defect", "of": {"defect": "interstitial N"}, "method": {"name": "DD-RSH-CAM supercell at one k-point, with the atoms relaxed from where r²SCAN left them after a search in PBEsol, and corrected for its size, with r²SCAN's changes of energy in a larger supercell of 160 atoms", "program": "VASP 6.6.1, with our DFT code for the band gap and the permittivities, and pydefect 0.10.1 for the correction", "known_error": "This sort of defect wasn't checked systematically, but donors' levels deeper than 0.1 eV were 0.4 eV from measured ones on average, and anion vacancies' 0.2 eV; those tests had no larger supercell and no relaxation in the hybrid. This method failed a later check on impurities of many sorts, though it would have passed without the cases in Ge. It missed 6 of 24 measured levels, and we allowed at most a fifth. With each missed one put at a band edge, it was off by 19% of the gap on average, and a guess of mid-gap by 28%. That leaves out 82 more, which it hadn't settled or hadn't been run for. Of the 17 in hosts other than Ge it missed 3, and was off by 14%, against that guess's 25%."}, "notes": ["Charges from +3 to −3 were calculated, in a supercell of 80 atoms whose images lie 9.5 Å apart. There, at one mean-value k-point, away from Γ, VASP relaxed 55 defect structures with PBEsol, and then, with r²SCAN, the best at each charge that the defect held. A relaxation stops, often at its first step in the second functional, once it is predicted to gain under 4 meV more in the first or 8 meV in the second, and that gain is counted. One that runs out of steps may have up to 50 meV left. The size correction (after Kumagai and Oba) uses a static permittivity of 10.0 to 12.4 by axis.", "VASP then relaxed the perfect cell and eight of the defect's structures in DD-RSH-CAM, on the same lattice. The perfect cell's atoms moved by up to 0.05 Å, which gained 0.13 eV, and the defect's structures were given the same moves beforehand. The valence-band top is the perfect cell's highest level, moved by r²SCAN's step from its k-point to the true top. The gap of 5.73 eV is DD-RSH-CAM's by our DFT code on r²SCAN's structure, plus the 0.06 eV by which relaxing widened it at the cell's k-point. DD-RSH-CAM's share of exact exchange falls from 100% at short range to 26% at long range, which is the inverse of the crystal's electronic permittivity, and is half way between at 0.3 Å.", "In our tests on nine oxides of Zn, Cd or main-group metals, DD-RSH-CAM's gap was always wider than the measured one, by 0.7 eV on average. So this gap may be too wide, and levels may lie nearer one edge or both than is given.", "The remaining notes are on the crystal's structure and ground state.", "The gap in r²SCAN is typically 20 to 30% too narrow, by our tests."], "caution": "Some of these results are doubtful; see the notes after them.", "values": {"host_band_gap_eV": 5.73, "stable_charges": [3, 1, 0, -3], "further_charges_may_be_stable": true, "transition_levels": [{"charges": "+3/+1", "above_valence_band_eV": 2.67, "below_conduction_band_eV": 3.06}, {"charges": "+1/0", "above_valence_band_eV": 3.25, "below_conduction_band_eV": 2.48}, {"charges": "0/-3", "above_valence_band_eV": 5.49, "below_conduction_band_eV": 0.24}]}, "structure": {"cell": {"a": 12.255, "b": 3.039, "c": 5.808, "beta": 103.81}, "sites": [["Ga", "4i", 0.0905, 0, 0.2948], ["Ga", "4i", 0.3413, 0, 0.1855], ["O", "4i", 0.1642, 0, 0.6092], ["O", "4i", 0.1733, 0, 0.0635], ["O", "4i", 0.4963, 0, 0.7562]], "relaxed_in": "r²SCAN", "starting_structure": "a measured one from the Crystallography Open Database"}, "ground_state": {"method": "r²SCAN", "program": "our DFT code", "energy_above_hull_meV_per_atom": 0, "magnetic_order": "none"}, "notes_on_the_results": {"notes": ["With r²SCAN, VASP also relaxed the states that are stable or nearly so in a larger supercell, of 160 atoms whose images lie 12.2 Å apart, and corrected them likewise. That changed their energies by +0.12 eV at +3, +0.24 eV at +2, +0.03 eV at +1, −0.01 eV at 0, 0.00 eV at −1 and +0.12 eV at −3. DD-RSH-CAM wasn't run in that cell, and its energies at those charges are given the same changes. A still larger cell might move a level by up to as much again, either way.", "As the Fermi level rises through the gap, the defect's charge goes from +3 to +1, then 0, then −3. (+3/+1) lies 2.67 eV above the valence-band top and 3.06 eV below the conduction-band bottom. It takes more than one electron at once (negative U), and there the charge +2 lies 0.23 eV higher. (+1/0) lies 3.25 eV above the valence-band top and 2.48 eV below the conduction-band bottom. (0/−3) lies 5.49 eV above the valence-band top and 0.24 eV below the conduction-band bottom. It takes more than one electron at once (negative U), and there the charge −1 lies 0.12 eV higher and −2 lies 0.62 eV higher.", "Counting from the valence-band top, the study from r²SCAN's energies, in HSE06's gap of 4.2 eV, has (+3/+2) at 1.49 eV; (+2/+1) at 1.61 eV; (+1/0) at 2.13 eV; (0/−1) at 3.84 eV. That puts (+3/+2) 2.69 eV, (+2/+1) 2.57 eV, (+1/0) 2.05 eV and (0/−1) 0.34 eV below HSE06's conduction-band bottom.", "At a charge of −3, it has 3 Ga at 1.81 to 1.84 Å, and one O atom has moved 3.0 Å away from it. At a charge of 0, with one unpaired electron and 91% of the atoms' spin on one N and one O, it has 1 O at 1.32 Å, and one O atom has moved 0.9 Å away from it. At a charge of +1, with two unpaired electrons and 86% of the atoms' spin on one N and one O, it has 1 O at 1.22 Å, and one O atom has moved 0.8 Å away from it. At a charge of +3, it has 2 O at 1.20 to 1.30 Å, and one Ga atom has moved 1.1 Å away from it.", "At a charge of −1 it can rearrange, but the best such structure that was found misses being stable by 0.12 eV where it comes nearest: it has 1 O at 1.43 Å, and one O atom has moved 1.5 Å away from it.", "The defect's own relaxation in DD-RSH-CAM gained 0.46 eV at +3, 0.17 eV at +2, 0.04 eV at +1, 0.04 eV at 0, 0.12 eV at −1, 0.09 eV at −2 and 0.07 eV at −3.", "The following capture's numbers are only for information, and aren't settled, since one of its two states isn't counted as stable. At a charge of +2 the defect can capture a hole from the valence-band top, which frees 2.90 eV. The atoms then move, by 7.6 amu^½ Å in mass-weighted distance, and give 3.03 eV to phonons, which is more than that, so it gives off no light. Of that relaxation, 0.37 eV is the correction for the cell's size, mostly for the ions' polarisation beyond it. The motion and its forces are only those within the cell. By the forces that set off that motion, the phonons' mean energy is 64 meV, and so the Huang–Rhys factor is 47. The two states' parabolas cross 0.00 eV up, which is the classical barrier to capture without light. Any error in DD-RSH-CAM's gap passes into these energies. This capture is at the level (+3/+2), 2.90 eV above the valence-band top and 2.83 eV below the conduction-band bottom. That isn't among the levels above, since the state at a charge of +2 misses being stable by 0.23 eV where it comes nearest. In that state, with one unpaired electron and 88% of the atoms' spin on one N and one O, it has 1 O at 1.14 Å, and one Ga atom has moved 1.3 Å away from it.", "That near the conduction-band bottom, and at so high a charge, (0/−3) may not lie in the gap at all, given the error of the correction for the cell's size. The search stops at a charge of +3, though the defect has more electrons to lose. So a level may be missing where the Fermi level is low.", "Each charge's spin was chosen at a k-point that splits degenerate levels, and in PBEsol unless another came close there, so a higher one may be the true one. Only its likeliest places were calculated, so a lower one may have been missed. At a charge of −3 it has pushed one O so far that it may have taken that atom's site, and left that atom as the interstitial. The two may then cost less apart. Only the nearest neighbours are listed, so longer bonds may be left out.", "The functionals r²SCAN, HSE06 and DD-RSH-CAM agree that this defect can turn positive (a donor level) or negative (an acceptor level), but not on its charges: in r²SCAN it is stable at a charge of +3, +2, +1, 0 and −1; in HSE06 at +3, +1, 0 and −1; in DD-RSH-CAM at +3, +1, 0 and −3. A level counts here however deep it is, and needn't dope the crystal. Further charges may be stable in each. Of the levels that can be compared, (+1/0) differs most: r²SCAN, HSE06 and DD-RSH-CAM put it 51%, 50% and 57% of the way up their gaps, and differ by 7% of the gap. These results aren't independent: each hybrid starts from r²SCAN's structures and spins and tries no other charge, and r²SCAN takes HSE06's band edges.", "Across a series of dopants between the atoms in this crystal, r²SCAN, HSE06 and DD-RSH-CAM mostly agree on the trend of the levels that all three give as values. Among 9 dopants, 30 pairs of those levels have the same charges and lie at least 5% of the gap apart in some functional, and all three put 28 of these pairs in the same order. That leaves out any level that one of them doesn't settle, on which they may agree less. On whether a dopant can turn positive, negative, both or neither anywhere in the gap, they agree for 9 of the 9 whose stable charges all three give."]}, "run_times": {"this_property": ["Our DFT code, r²SCAN DFPT permittivity and Born charges with their ground state (10 atoms, 96 k-points, further k-points of its own for the field's response): 20 s on 4 vCPUs (AMD EPYC 9R45).", "Our DFT code, RPA@r²SCAN dielectric matrix at one q-point with its ground state (10 atoms, 6 k-points, 943 empty bands, 150 eV screening cutoff): 6 s on 16 vCPUs (AMD EPYC).", "Our DFT code, DD-RSH-CAM single point (10 atoms, 72 k-points): 25 s on 16 vCPUs (AMD EPYC).", "Our DFT code, DD-RSH-CAM's screened stand-in single point with band energies (10 atoms, 72 k-points, bands at 5 k-points): 52 s on 16 vCPUs (AMD EPYC).", "Our DFT code, r²SCAN single point (10 atoms, 96 k-points): 14 s on 4 vCPUs (Intel Xeon).", "Our DFT code, HSE06 single point with band energies (10 atoms, 72 k-points, bands at 5 k-points): 32 s on 16 vCPUs (Intel Xeon).", "Our DFT code, r²SCAN single point with band energies (10 atoms, 200 k-points, bands at 4 k-points): 5 s on 4 vCPUs (Intel Xeon).", "Our DFT code, r²SCAN DFPT Γ-point phonons, permittivity and Born charges with their ground state (10 atoms, 96 k-points, further k-points of its own for the field's response): 20 s on 16 vCPUs (Intel Xeon).", "pydefect, finite-size charge corrections, 81 runs: 1 to 4 s each on 4 vCPUs (AMD EPYC), summing to 3.0 min.", "Its runs, timed or not, include those on the perfect crystal, and the semilocal search for the defect's structures."]}}